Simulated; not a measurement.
{"formula": "Ba7Sn3N2", "space_group": "Cmmm", "property": "electric field gradients and quadrupole couplings", "method": {"name": "r²SCAN", "program": "dft", "known_error": "In our tests on 74 crystals, 83 quadrupole couplings of various elements lay typically 10% from the measured ones, and within 25% four times in five, though small ones can be far off."}, "notes": ["The gradients are for atoms at rest. Vzz is the tensor's principal value of largest size. A coupling is the size of eQVzz/h, for the isotope's tabulated quadrupole moment Q (Stone, IAEA, INDC(NDS)-0833, 2021). A site's number counts its element's sites in the structure's order.", "Spin–orbit coupling is left out, which can move the gradients at and beside Sn. In our tests it moved some heavy elements' by next to nothing, and Bi's in Bi₂Se₃ by over half."], "caution": "The crystal's structure or ground state is in some doubt; see the notes after the results.", "structure": {"cell": {"a": 5.351, "b": 26.824, "c": 5.688}, "sites": [["Ba", "2a", 0, 0, 0], ["Ba", "4i", 0, 0.2015, 0], ["Ba", "4i", 0, 0.4049, 0], ["Ba", "4j", 0, 0.1039, 0.5], ["Sn", "2c", 0.5, 0, 0.5], ["Sn", "4j", 0, 0.2873, 0.5], ["N", "4i", 0, 0.1083, 0]], "relaxed_in": "r²SCAN", "starting_structure": "a calculated one from the Alexandria database"}, "values": {"sites": {"Ba1": {"Vzz_1e21_V_per_m2": -17.4, "asymmetry": 0.58, "isotope": "137Ba", "quadrupole_coupling_size_MHz": 99.5, "highest_NQR_line_MHz": 52.4}, "Ba2": {"Vzz_1e21_V_per_m2": -12.8, "asymmetry": 0.68, "isotope": "137Ba", "quadrupole_coupling_size_MHz": 73.2, "highest_NQR_line_MHz": 39.3}, "Ba3": {"Vzz_1e21_V_per_m2": -29.1, "asymmetry": 0.0, "isotope": "137Ba", "quadrupole_coupling_size_MHz": 166, "highest_NQR_line_MHz": 82.9}, "Ba4": {"Vzz_1e21_V_per_m2": -25.6, "asymmetry": 0.03, "isotope": "137Ba", "quadrupole_coupling_size_MHz": 146, "highest_NQR_line_MHz": 73.1}, "Sn1": {"Vzz_1e21_V_per_m2": -2.47, "asymmetry": 0.57}, "Sn2": {"Vzz_1e21_V_per_m2": -29.5, "asymmetry": 0.38}, "N": {"Vzz_1e21_V_per_m2": 0.86, "asymmetry": 0.01, "Vzz_axis": "along c", "isotope": "14N", "quadrupole_coupling_size_MHz": 0.426, "highest_NQR_line_MHz": 0.321}}}, "ground_state": {"method": "r²SCAN", "program": "dft", "energy_above_hull_meV_per_atom": 26, "magnetic_order": "none"}, "notes_on_the_results": {"notes": ["By Löwdin's projections, N's p orbital along the axis of Vzz holds 1.38 electrons, and the two across it 1.39 each on average. These counts move charge from anions to cations, so they compare only between sites with like neighbours, and to about 0.03 electron. In our tests an imbalance of under 0.2 electron followed the gradient poorly.", "At Ba1, Ba2, Ba3, Ba4, Sn1 and Sn2, a coarser mesh of k-points may change the gradient by up to a quarter, or by 0.04 × 10²¹ V/m² where it is small.", "The remaining notes are on the crystal's structure and ground state.", "The ground state's bands, in r²SCAN, touch or overlap only slightly, and that functional can close a real gap."]}, "run_times": {"this_property": ["r²SCAN single point with electric field gradients, 2 runs (12 atoms): 12 s (270 k-points) and 17 s (480 k-points) on 16 vCPUs (AMD EPYC).", "r²SCAN single point (12 atoms, 270 k-points): 16 s on 16 vCPUs (AMD EPYC).", "Together these used 12 vCPU-minutes."]}}